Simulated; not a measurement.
{"formula": "Gd(IO3)3", "space_group": "P2_1/c", "property": "relaxed structure and formation energy", "method": {"name": "r²SCAN", "program": "our DFT code", "known_error": "On oxides and halides in our tests, it missed measured formation enthalpies by 0.07 eV per atom and volumes by 1% on average. Its competing phases and elements may have used any of our builds. Put on one zero, their energies agreed within 0.13 meV per atom in nine of ten, but about one magnetic run in fifty ended in another state."}, "notes": ["The values with spin–orbit coupling rest on a further run, with no atom moved and the spins started along c. All the others leave it out. In our tests on six compounds, our DFT code and VASP differed by 0.01 eV per atom on average in the coupling's effect on the formation energy.", "The hull is built from a list of measured and predicted phases of these elements, in the same method. Most of those were relaxed by a learned potential and then loosely by DFT, which in a few left the potential's cell as it was.", "A label such as I1 counts that element's sites, in the structure's order.", "Our list of phases has no other structure of this formula, so none was compared.", "The gap in r²SCAN is typically 20 to 30% too narrow, by our tests.", "r²SCAN can choose the wrong magnetic order, or give one to a crystal that really has none."], "caution": "Some of these results are doubtful; see the notes after them.", "structure": {"cell": {"a": 8.782, "b": 6.007, "c": 16.628, "beta": 114.61}, "sites": [["Gd", "4e", 0.1444, 0.2174, 0.102], ["I", "4e", 0.0744, 0.1858, 0.3545], ["I", "4e", 0.3574, 0.6458, 0.5216], ["I", "4e", 0.4182, 0.5964, 0.8012], ["O", "4e", 0.0579, 0.0565, 0.6924], ["O", "4e", 0.0923, 0.6081, 0.6697], ["O", "4e", 0.112, 0.1144, 0.4669], ["O", "4e", 0.1307, 0.6165, 0.4896], ["O", "4e", 0.3409, 0.588, 0.8869], ["O", "4e", 0.3429, 0.1771, 0.2557], ["O", "4e", 0.3552, 0.0733, 0.9435], ["O", "4e", 0.3653, 0.0087, 0.6352], ["O", "4e", 0.3973, 0.027, 0.1186]], "relaxed_in": "r²SCAN", "before_relaxation": {"source": "a calculated one from the Materials Project", "space_group": "P2_1/c", "cell": {"a": 8.747, "b": 5.923, "c": 16.565, "beta": 114.6}, "sites": [["Gd", "4e", 0.1423, 0.224, 0.1007], ["I", "4e", 0.0729, 0.1871, 0.3524], ["I", "4e", 0.3582, 0.6464, 0.5216], ["I", "4e", 0.4176, 0.5963, 0.7999], ["O", "4e", 0.0597, 0.0569, 0.6974], ["O", "4e", 0.0961, 0.6077, 0.6704], ["O", "4e", 0.1035, 0.1034, 0.4634], ["O", "4e", 0.1311, 0.6083, 0.4889], ["O", "4e", 0.3365, 0.5899, 0.8846], ["O", "4e", 0.3438, 0.1821, 0.2553], ["O", "4e", 0.3577, 0.0794, 0.9447], ["O", "4e", 0.3663, 0.0046, 0.634], ["O", "4e", 0.3984, 0.0281, 0.1189]]}}, "values": {"formation_energy_eV_per_atom": -1.04, "energy_above_hull_meV_per_atom": 0, "cohesive_energy_eV_per_atom": 3.61, "band_gap_eV": 3.99, "gap_is_direct": false, "least_direct_gap_eV": 4.01, "density_g_per_cm3": 5.68, "volume_Å3_per_atom": 15.34, "magnetic_order": "ferromagnetic", "kind_of_order_is_decided_in_this_method": false, "net_moment_μB_per_formula_unit": 7.0, "formation_energy_with_spin_orbit_eV_per_atom": -1.025, "band_gap_with_spin_orbit_eV": 3.91, "dimensions_of_bonding": 3, "is_polar": false, "nearest_neighbours_Å": {"I–O": 1.81, "Gd–O": 2.34}, "neighbours": {"Gd": "8 O at 2.34 to 2.71 Å [1 more O at 3.15 Å]", "I1 and I3": "3 O at 1.81 to 1.83 Å [IO₃ trigonal pyramid]", "I2": "4 O (1 at 1.82, 2 at 1.84 and 1 at 2.38 Å) [IO₃ trigonal pyramid]", "O1, O2, O3, O6, O8 and O9": "1 I at 1.81 to 1.83 Å and 1 Gd at 2.37 to 2.43 Å", "O4": "1 I at 1.84 Å and 2 Gd at 2.34 and 2.71 Å", "O5": "1 I at 1.82 Å", "O7": "2 I at 1.84 and 2.38 Å (105° apart)"}, "lowest_mixture_of_other_formulas": [{"formula": "I2O5", "space_group": "P2_1/c", "share_of_atoms": 0.538, "formation_energy_eV_per_atom": -0.221, "structure_is_from": "the Materials Project"}, {"formula": "GdO(IO3)", "space_group": "Pca2_1", "share_of_atoms": 0.462, "formation_energy_eV_per_atom": -1.834, "structure_is_by_analogy": true}], "energy_above_that_mixture_meV_per_atom": -74}, "measured": ["Measured: density 5.7 g/cm³ (single crystal).", "Measured on Gd(IO3)3 (phase not stated): formation enthalpy -327 kcal/mol, or -1.09 eV/atom (298 K).", "Measured on Gd(IO3)3 (phase not stated): formation enthalpy -1368 kJ/mol, or -1.091 eV/atom (298.15 K).", "Measured: volume 15.49 Å³/atom (diffraction)."], "notes_on_the_results": {"notes": ["DFT reaches this structure both by itself and after a learned potential has taken the relaxation's first steps. No distortion of lower symmetry was looked for, except any that an order of spins or orbitals brings, so the crystal may be unstable against one.", "The lowest orders that were compared lie within 1 meV per magnetic atom of each other, so in this method the crystal would order only below about 10 K, if at all, unless other pairs of spins couple more strongly.", "Through its 8 O, Gd shares edges with 1 Gd and 1 I, and corners with 6 I. Through its 3 O, I1 shares corners with 3 Gd. Through its 4 O, I2 shares edges with 1 Gd and 1 I, and a corner with 1 Gd. Through its 3 O, I3 shares corners with 2 Gd.", "The strongest bonds, judged by their lengths, form a three-dimensional network, which would be layers without the I–O bonds of 2.38 Å or more.", "The formation energy is relative to ferromagnetic hcp Gd, solid I₂ and O₂ molecules.", "The relaxed crystal is itself among the listed phases, one from the Materials Project, and the Materials Project or the COD lists a sample in its space group.", "The magnetic order is undecided, since the lowest states are too close to rank with confidence.", "The band gap is indirect, from Γ to the zone-boundary point k = (0.5, 0, 0). Both edges of the gap belong to the majority spin. The least direct gap within one spin lies at Γ. Here k is in the reciprocal axes of the conventional cell."]}, "run_times": {"relaxation_and_ground_state": ["The learned potential PET-OMat, first guess at the structure, which DFT may not use (52 atoms): 15 s on 4 vCPUs (AMD EPYC).", "Our DFT code, r²SCAN single point, 18 runs (spin-polarised): from 13 s (52 atoms, 12 k-points) to 4.3 min (52 atoms, 48 k-points) on 16 vCPUs, summing to 15 min.", "Our DFT code, r²SCAN relaxation, 2 runs (52 atoms, spin-polarised, 8 steps): 37 s (12 k-points) and 44 s (8 k-points) on 16 vCPUs (AMD EPYC).", "Our DFT code, r²SCAN single point with band energies, 3 runs (52 atoms, spin-polarised): from 41 s (8 k-points, bands at 11 k-points) to 3.9 min (48 k-points, bands at 42 k-points) on 16 vCPUs (Intel Xeon), summing to 6.3 min.", "Our DFT code, r²SCAN+SOC single point with band energies (52 atoms, 8 k-points, bands at 11 k-points): 3.4 min on 16 vCPUs (Intel Xeon).", "Together these used 6.9 vCPU-hours."]}}